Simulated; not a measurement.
{"material": "amorphous Hf₀.₅Nb₀.₅O₁.₆₄N₀.₄₁ on GaN", "family": "amorphous insulators on GaN and silicon carbide", "design": {"channel": "GaN", "host": "Nb", "guest": "Hf", "share": 0.5, "nitrogen": 0.2}, "what": "one periodic stack of amorphous Hf₀.₅Nb₀.₅O₁.₆₄N₀.₄₁ and GaN(0001), with two interfaces", "formula": "Ga120Hf18Nb18H18N136O66", "method": "Quenched from the melt with the learned potential PET-MAD, and partly relaxed in r²SCAN with the channel's inner planes held. The barriers use this stack's line-up, HSE06 edges for the channel, and dielectric-dependent PBE0 edges for the vibrating glass. The channel is two mirrored halves, whose backs are capped with hydrogen and face each other across a gap.", "check_against_measurements": {"summary": "Barriers for holes were compared with 18 photoemission values from three groups, mostly of simple oxides on GaN. A change of insulator within one group's values was 0.63 eV off, against 1.03 eV for predicting no change, but among the metal oxides alone it was hardly better than predicting no change. Barriers for electrons failed the same check (1.6 eV off, no better than no change), and oxynitrides, the interface's own dipole and the other properties are unchecked.", "properties": {"barrier for holes": {"bar": "missed, with an error in a change of 0.63 eV, where 0.5 was allowed and predicting no change gives 1.03", "least_change_taken_as_resolved": "0.65 eV"}}, "failed": {"barrier for electrons": "an error in a change of 1.63 eV, against a bar of 0.50 and 1.60 for predicting no change"}}, "known_limit": "Against 12 measured cases on GaN and SiC, ten of this method's conduction edges were within about 0.8 eV, as often high as low. MgO's was about 3 eV too low, and that of an oxide of Al and Ti 1.5 eV too high. So a change in the barrier for electrons between insulators was no better than predicting none.", "caveats": ["By our own rule, a cell is partly crystallised if its cations' strongest Bragg peak is over half a perfect crystal's. Glassy ones have 0.15 to 0.4 of it, and some lie between.", "The hybrid's gaps of these glasses can miss those of real films by about 2 eV either way. Silica's is 9.9 eV against a measured 8.9 (Afanas'ev and Stesmans, 2000), and MgO's barriers on GaN are 2.3 eV for holes and 0.1 for electrons, against a measured 1.2 and 2.8 (Supardan and colleagues, 2019)."], "against_photoemission": "This very pair wasn't compared. In the check's HfO₂ on GaN, the barrier for holes is 0.31 eV above the median of 2 series of measurements (whose values span 1.3 eV). Nitrogen moves the valence edge, and this design may miss by another amount.", "quench_ps": 13.8, "partly_crystallised": false, "strongest_bragg_peak_of_the_cations": 0.277, "barriers_ev": {"electrons": 0.564, "holes": 0.061}, "r2scan_gap_at_one_k_point_ev": 2.197, "largest_force_left_ev_angstrom": 0.125, "structure_from_learned_potential": {"lattice_angstrom": [[9.567, 5.524, 0.0], [-9.567, 5.524, 0.0], [0.0, 0.0, 47.204]], "sites_fractional": [["Ga", 0.9973, 0.5041, 0.5962], ["Ga", 0.1695, 0.8368, 0.5917], ["Ga", 0.9966, 0.003, 0.59], ["Ga", 0.1686, 0.3355, 0.5929], ["Ga", 0.3334, 0.6669, 0.5955], ["Ga", 0.3265, 0.1638, 0.5926], ["Ga", 0.5059, 0.5041, 0.5936], ["Ga", 0.6678, 0.8365, 0.5955], ["Ga", 0.5037, 0.0039, 0.595], ["Ga", 0.6632, 0.3321, 0.5956], ["Ga", 0.8368, 0.6746, 0.5922], ["Ga", 0.8347, 0.1727, 0.5978], ["N", 0.1661, 0.6656, 0.581], ["N", 0.3375, 0.0023, 0.5804], ["N", 0.1659, 0.1699, 0.5787], ["N", 0.3371, 0.5017, 0.5805], ["N", 0.5, 0.8344, 0.5818], ["N", 0.4977, 0.3325, 0.5813], ["N", 0.6691, 0.6727, 0.5803], ["N", 0.8279, 0.0042, 0.5805], ["N", 0.6693, 0.171, 0.5812], ["N", 0.8297, 0.501, 0.5816], ["N", 0.0036, 0.8387, 0.5788], ["N", 0.0005, 0.3383, 0.5819], ["Ga", 0.1666, 0.6653, 0.5396], ["Ga", 0.3347, 0.0004, 0.5391], ["Ga", 0.1671, 0.1678, 0.5382], ["Ga", 0.3339, 0.5005, 0.5394], ["Ga", 0.5, 0.8333, 0.5401], ["Ga", 0.5003, 0.3334, 0.5396], ["Ga", 0.6668, 0.668, 0.5391], ["Ga", 0.8311, 0.0008, 0.5394], ["Ga", 0.6676, 0.1674, 0.54], ["Ga", 0.8329, 0.4993, 0.5398], ["Ga", 0.0005, 0.8338, 0.5381], ["Ga", 0.9991, 0.3335, 0.5401], ["N", 0.0, 0.5, 0.5258], ["N", 0.1667, 0.8333, 0.5258], ["N", 0.0, 0.0, 0.5258], ["N", 0.1667, 0.3333, 0.5258], ["N", 0.3333, 0.6667, 0.5258], ["N", 0.3333, 0.1667, 0.5258], ["N", 0.5, 0.5, 0.5258], ["N", 0.6667, 0.8333, 0.5258], ["N", 0.5, 0.0, 0.5258], ["N", 0.6667, 0.3333, 0.5258], ["N", 0.8333, 0.6667, 0.5258], ["N", 0.8333, 0.1667, 0.5258], ["Ga", 0.0, 0.5, 0.4844], ["Ga", 0.1667, 0.8333, 0.4844], ["Ga", 0.0, 0.0, 0.4844], ["Ga", 0.1667, 0.3333, 0.4844], ["Ga", 0.3333, 0.6667, 0.4844], ["Ga", 0.3333, 0.1667, 0.4844], ["Ga", 0.5, 0.5, 0.4844], ["Ga", 0.6667, 0.8333, 0.4844], ["Ga", 0.5, 0.0, 0.4844], ["Ga", 0.6667, 0.3333, 0.4844], ["Ga", 0.8333, 0.6667, 0.4844], ["Ga", 0.8333, 0.1667, 0.4844], ["N", 0.1667, 0.6667, 0.4708], ["N", 0.3333, 1.0, 0.4708], ["N", 0.1667, 0.1667, 0.4708], ["N", 0.3333, 0.5, 0.4708], ["N", 0.5, 0.8333, 0.4708], ["N", 0.5, 0.3333, 0.4708], ["N", 0.6667, 0.6667, 0.4708], ["N", 0.8333, 1.0, 0.4708], ["N", 0.6667, 0.1667, 0.4708], ["N", 0.8333, 0.5, 0.4708], ["N", 0.0, 0.8333, 0.4708], ["N", 1.0, 0.3333, 0.4708], ["Ga", 0.1667, 0.6667, 0.4293], ["Ga", 0.3333, 1.0, 0.4293], ["Ga", 0.1667, 0.1667, 0.4293], ["Ga", 0.3333, 0.5, 0.4293], ["Ga", 0.5, 0.8333, 0.4293], ["Ga", 0.5, 0.3333, 0.4293], ["Ga", 0.6667, 0.6667, 0.4293], ["Ga", 0.8333, 1.0, 0.4293], ["Ga", 0.6667, 0.1667, 0.4293], ["Ga", 0.8333, 0.5, 0.4293], ["Ga", 0.0, 0.8333, 0.4293], ["Ga", 1.0, 0.3333, 0.4293], ["N", 0.0, 0.5, 0.4158], ["N", 0.1667, 0.8333, 0.4158], ["N", 0.0, 0.0, 0.4158], ["N", 0.1667, 0.3333, 0.4158], ["N", 0.3333, 0.6667, 0.4158], ["N", 0.3333, 0.1667, 0.4158], ["N", 0.5, 0.5, 0.4158], ["N", 0.6667, 0.8333, 0.4158], ["N", 0.5, 0.0, 0.4158], ["N", 0.6667, 0.3333, 0.4158], ["N", 0.8333, 0.6667, 0.4158], ["N", 0.8333, 0.1667, 0.4158], ["Ga", 0.0, 0.5, 0.3743], ["Ga", 0.1667, 0.8333, 0.3743], ["Ga", 0.0, 0.0, 0.3743], ["Ga", 0.1667, 0.3333, 0.3743], ["Ga", 0.3333, 0.6667, 0.3743], ["Ga", 0.3333, 0.1667, 0.3743], ["Ga", 0.5, 0.5, 0.3743], ["Ga", 0.6667, 0.8333, 0.3743], ["Ga", 0.5, 0.0, 0.3743], ["Ga", 0.6667, 0.3333, 0.3743], ["Ga", 0.8333, 0.6667, 0.3743], ["Ga", 0.8333, 0.1667, 0.3743], ["N", 0.1667, 0.6667, 0.3608], ["N", 0.3333, 1.0, 0.3608], ["N", 0.1667, 0.1667, 0.3608], ["N", 0.3333, 0.5, 0.3608], ["N", 0.5, 0.8333, 0.3608], ["N", 0.5, 0.3333, 0.3608], ["N", 0.6667, 0.6667, 0.3608], ["N", 0.8333, 1.0, 0.3608], ["N", 0.6667, 0.1667, 0.3608], ["N", 0.8333, 0.5, 0.3608], ["N", 0.0, 0.8333, 0.3608], ["N", 1.0, 0.3333, 0.3608], ["H", 0.3333, 1.0, 0.3391], ["H", 0.1667, 0.1667, 0.3391], ["H", 0.3333, 0.5, 0.3391], ["H", 0.5, 0.8333, 0.3391], ["H", 0.6667, 0.6667, 0.3391], ["H", 0.6667, 0.1667, 0.3391], ["H", 0.8333, 0.5, 0.3391], ["H", 0.0, 0.8333, 0.3391], ["H", 1.0, 0.3333, 0.3391], ["Ga", 0.0013, 0.5058, 0.9993], ["Ga", 0.1681, 0.8344, 0.9977], ["Ga", 0.001, 0.0009, 0.0066], ["Ga", 0.1666, 0.3391, 0.0012], ["Ga", 0.3409, 0.6695, 0.0004], ["Ga", 0.3334, 0.1698, 0.9996], ["Ga", 0.4982, 0.5012, 0.002], ["Ga", 0.6609, 0.8507, 0.997], ["Ga", 0.4918, 0.0, 0.0026], ["Ga", 0.663, 0.3285, 0.9979], ["Ga", 0.821, 0.6588, 0.997], ["Ga", 0.8375, 0.1764, 0.003], ["N", 0.1711, 0.671, 0.0125], ["N", 0.325, 0.9997, 0.0145], ["N", 0.1657, 0.1706, 0.0136], ["N", 0.3325, 0.4998, 0.0152], ["N", 0.4993, 0.839, 0.0149], ["N", 0.5008, 0.333, 0.0142], ["N", 0.6655, 0.679, 0.0111], ["N", 0.8356, 0.0049, 0.0134], ["N", 0.6641, 0.166, 0.0142], ["N", 0.83, 0.4991, 0.0123], ["N", 0.9947, 0.8278, 0.0105], ["N", 0.0037, 0.342, 0.015], ["Ga", 0.1678, 0.6672, 0.0543], ["Ga", 0.3319, 0.9996, 0.0552], ["Ga", 0.1688, 0.1691, 0.0557], ["Ga", 0.3334, 0.5002, 0.0557], ["Ga", 0.5002, 0.8337, 0.0555], ["Ga", 0.5007, 0.3328, 0.055], ["Ga", 0.667, 0.6691, 0.0539], ["Ga", 0.8316, 0.9999, 0.0557], ["Ga", 0.6657, 0.1672, 0.0553], ["Ga", 0.8325, 0.499, 0.0541], ["Ga", 0.9995, 0.8301, 0.0548], ["Ga", 0.0013, 0.3355, 0.0557], ["N", 0.0, 0.5, 0.0686], ["N", 0.1667, 0.8333, 0.0686], ["N", 0.0, 0.0, 0.0686], ["N", 0.1667, 0.3333, 0.0686], ["N", 0.3333, 0.6667, 0.0686], ["N", 0.3333, 0.1667, 0.0686], ["N", 0.5, 0.5, 0.0686], ["N", 0.6667, 0.8333, 0.0686], ["N", 0.5, 0.0, 0.0686], ["N", 0.6667, 0.3333, 0.0686], ["N", 0.8333, 0.6667, 0.0686], ["N", 0.8333, 0.1667, 0.0686], ["Ga", 0.0, 0.5, 0.11], ["Ga", 0.1667, 0.8333, 0.11], ["Ga", 0.0, 0.0, 0.11], ["Ga", 0.1667, 0.3333, 0.11], ["Ga", 0.3333, 0.6667, 0.11], ["Ga", 0.3333, 0.1667, 0.11], ["Ga", 0.5, 0.5, 0.11], ["Ga", 0.6667, 0.8333, 0.11], ["Ga", 0.5, 0.0, 0.11], ["Ga", 0.6667, 0.3333, 0.11], ["Ga", 0.8333, 0.6667, 0.11], ["Ga", 0.8333, 0.1667, 0.11], ["N", 0.1667, 0.6667, 0.1236], ["N", 0.3333, 1.0, 0.1236], ["N", 0.1667, 0.1667, 0.1236], ["N", 0.3333, 0.5, 0.1236], ["N", 0.5, 0.8333, 0.1236], ["N", 0.5, 0.3333, 0.1236], ["N", 0.6667, 0.6667, 0.1236], ["N", 0.8333, 1.0, 0.1236], ["N", 0.6667, 0.1667, 0.1236], ["N", 0.8333, 0.5, 0.1236], ["N", 0.0, 0.8333, 0.1236], ["N", 1.0, 0.3333, 0.1236], ["Ga", 0.1667, 0.6667, 0.1651], ["Ga", 0.3333, 1.0, 0.1651], ["Ga", 0.1667, 0.1667, 0.1651], ["Ga", 0.3333, 0.5, 0.1651], ["Ga", 0.5, 0.8333, 0.1651], ["Ga", 0.5, 0.3333, 0.1651], ["Ga", 0.6667, 0.6667, 0.1651], ["Ga", 0.8333, 1.0, 0.1651], ["Ga", 0.6667, 0.1667, 0.1651], ["Ga", 0.8333, 0.5, 0.1651], ["Ga", 0.0, 0.8333, 0.1651], ["Ga", 1.0, 0.3333, 0.1651], ["N", 0.0, 0.5, 0.1786], ["N", 0.1667, 0.8333, 0.1786], ["N", 0.0, 0.0, 0.1786], ["N", 0.1667, 0.3333, 0.1786], ["N", 0.3333, 0.6667, 0.1786], ["N", 0.3333, 0.1667, 0.1786], ["N", 0.5, 0.5, 0.1786], ["N", 0.6667, 0.8333, 0.1786], ["N", 0.5, 0.0, 0.1786], ["N", 0.6667, 0.3333, 0.1786], ["N", 0.8333, 0.6667, 0.1786], ["N", 0.8333, 0.1667, 0.1786], ["Ga", 0.0, 0.5, 0.2201], ["Ga", 0.1667, 0.8333, 0.2201], ["Ga", 0.0, 0.0, 0.2201], ["Ga", 0.1667, 0.3333, 0.2201], ["Ga", 0.3333, 0.6667, 0.2201], ["Ga", 0.3333, 0.1667, 0.2201], ["Ga", 0.5, 0.5, 0.2201], ["Ga", 0.6667, 0.8333, 0.2201], ["Ga", 0.5, 0.0, 0.2201], ["Ga", 0.6667, 0.3333, 0.2201], ["Ga", 0.8333, 0.6667, 0.2201], ["Ga", 0.8333, 0.1667, 0.2201], ["N", 0.1667, 0.6667, 0.2336], ["N", 0.3333, 1.0, 0.2336], ["N", 0.1667, 0.1667, 0.2336], ["N", 0.3333, 0.5, 0.2336], ["N", 0.5, 0.8333, 0.2336], ["N", 0.5, 0.3333, 0.2336], ["N", 0.6667, 0.6667, 0.2336], ["N", 0.8333, 1.0, 0.2336], ["N", 0.6667, 0.1667, 0.2336], ["N", 0.8333, 0.5, 0.2336], ["N", 0.0, 0.8333, 0.2336], ["N", 1.0, 0.3333, 0.2336], ["H", 0.3333, 1.0, 0.2553], ["H", 0.1667, 0.1667, 0.2553], ["H", 0.3333, 0.5, 0.2553], ["H", 0.5, 0.8333, 0.2553], ["H", 0.6667, 0.6667, 0.2553], ["H", 0.6667, 0.1667, 0.2553], ["H", 0.8333, 0.5, 0.2553], ["H", 0.0, 0.8333, 0.2553], ["H", 1.0, 0.3333, 0.2553], ["Hf", 0.8933, 0.7937, 0.8765], ["Nb", 0.4694, 0.9939, 0.7153], ["O", 0.6855, 0.9688, 0.9642], ["Nb", 0.0101, 0.6937, 0.6522], ["O", 0.7164, 0.117, 0.6944], ["O", 0.4748, 0.0078, 0.9635], ["N", 0.9796, 0.5147, 0.638], ["N", 0.6761, 0.4395, 0.9003], ["O", 0.5964, 0.321, 0.6899], ["O", 0.3127, 0.2695, 0.6759], ["O", 0.2085, 0.446, 0.6842], ["O", 0.9973, 0.0355, 0.6279], ["O", 0.6663, 0.7821, 0.7548], ["N", 0.6989, 0.4203, 0.7627], ["O", 0.5255, 0.0768, 0.913], ["O", 0.6798, 0.8426, 0.6362], ["Hf", 0.0311, 0.2899, 0.82], ["O", 0.5295, 0.0195, 0.6337], ["O", 0.7945, 0.8728, 0.8459], ["O", 0.7675, 0.6032, 0.9589], ["Hf", 0.5955, 0.2062, 0.8414], ["O", 0.2077, 0.5587, 0.922], ["N", 0.6676, 0.1957, 0.8034], ["Nb", 0.3049, 0.6018, 0.8392], ["Nb", 0.6232, 0.4459, 0.9408], ["O", 0.3976, 0.0535, 0.8547], ["O", 0.9198, 0.3724, 0.6905], ["O", 0.1501, 0.1091, 0.7251], ["O", 0.126, 0.453, 0.8471], ["N", 0.9843, 0.4022, 0.7933], ["Nb", 0.4947, 0.6744, 0.7791], ["O", 0.3942, 0.6228, 0.7445], ["Nb", 0.4624, 0.9107, 0.8867], ["O", 0.1775, 0.3396, 0.6327], ["O", 0.2041, 0.3475, 0.7983], ["Hf", 0.698, 0.6874, 0.6609], ["O", 0.9713, 0.7028, 0.9029], ["N", 0.4499, 0.4596, 0.9105], ["O", 0.5044, 0.5214, 0.7896], ["N", 0.519, 0.6071, 0.6853], ["O", 0.5615, 0.9317, 0.7424], ["Hf", 0.572, 0.7589, 0.7141], ["O", 0.4027, 0.0418, 0.6826], ["O", 0.1745, 0.8342, 0.9576], ["O", 0.8534, 0.2434, 0.9659], ["O", 0.4074, 0.3706, 0.735], ["Nb", 0.9307, 0.1306, 0.8931], ["N", 0.8125, 0.1677, 0.9149], ["Hf", 0.1608, 0.4941, 0.7676], ["O", 0.09, 0.277, 0.9073], ["Nb", 0.8981, 0.1983, 0.7138], ["O", 0.616, 0.8693, 0.8013], ["O", 0.228, 0.212, 0.8452], ["O", 0.2652, 0.0941, 0.9033], ["O", 0.6874, 0.6902, 0.8866], ["Nb", 0.5081, 0.3057, 0.7565], ["O", 0.8594, 0.7115, 0.6307], ["O", 0.3004, 0.1369, 0.9621], ["Nb", 0.552, 0.5107, 0.8781], ["Nb", 0.7924, 0.3284, 0.7782], ["Nb", 0.1036, 0.7362, 0.7258], ["O", 0.1665, 0.3652, 0.9619], ["O", 0.1545, 0.8212, 0.6305], ["Nb", 0.8406, 0.4864, 0.8805], ["O", 0.4141, 0.6716, 0.9655], ["O", 0.7925, 0.2028, 0.7498], ["O", 0.3379, 0.6449, 0.6335], ["N", 0.0531, 0.9341, 0.6761], ["N", 0.8393, 0.1895, 0.6382], ["N", 0.6399, 0.2975, 0.9568], ["O", 0.5151, 0.8713, 0.6893], ["O", 0.9287, 0.9657, 0.9002], ["O", 0.5015, 0.1489, 0.738], ["O", 0.9797, 0.8094, 0.7338], ["Hf", 0.1105, 0.6757, 0.9267], ["O", 0.634, 0.3178, 0.6354], ["Hf", 0.3415, 0.5108, 0.9405], ["O", 0.0922, 0.6863, 0.6874], ["O", 0.5434, 0.8332, 0.9035], ["Hf", 0.452, 0.2092, 0.6611], ["Hf", 0.2344, 0.315, 0.7127], ["O", 0.2823, 0.8439, 0.9079], ["Nb", 0.2431, 0.0719, 0.8651], ["N", 0.0742, 0.5933, 0.7476], ["Hf", 0.7363, 0.9968, 0.765], ["Hf", 0.0061, 0.3615, 0.936], ["Nb", 0.1186, 0.1033, 0.6571], ["Hf", 0.332, 0.0173, 0.9369], ["O", 0.9652, 0.471, 0.9066], ["N", 0.0167, 0.1753, 0.6844], ["N", 0.8715, 0.0315, 0.7329], ["Nb", 0.6708, 0.1114, 0.9456], ["O", 0.2949, 0.8711, 0.7305], ["O", 0.0208, 0.5312, 0.9602], ["N", 0.3198, 0.6378, 0.7983], ["O", 0.5265, 0.3493, 0.8467], ["O", 0.7814, 0.3258, 0.8582], ["O", 0.8467, 0.6147, 0.8539], ["Hf", 0.6691, 0.0067, 0.6561], ["Nb", 0.9821, 0.9572, 0.7131], ["O", 0.4193, 0.2427, 0.7917], ["O", 0.0903, 0.3372, 0.7369], ["Hf", 0.3811, 0.3609, 0.819], ["O", 0.4763, 0.4561, 0.964], ["N", 0.4296, 0.5351, 0.847], ["Nb", 0.7396, 0.9851, 0.8316], ["O", 0.6177, 0.0235, 0.8553], ["O", 0.8126, 0.5902, 0.6757], ["O", 0.5326, 0.524, 0.6328], ["O", 0.2901, 0.1363, 0.6314], ["O", 0.082, 0.9124, 0.8561], ["Hf", 0.3643, 0.5132, 0.6555], ["O", 0.9086, 0.1527, 0.8528], ["Hf", 0.0226, 0.3494, 0.6562], ["O", 0.8697, 0.0917, 0.8006], ["O", 0.7668, 0.8341, 0.6932], ["O", 0.3528, 0.7684, 0.8577], ["Hf", 0.7698, 0.3952, 0.6699]]}, "structure_after_r2scan": {"lattice_angstrom": [[9.567, 5.524, 0.0], [-9.567, 5.524, 0.0], [0.0, 0.0, 47.204]], "sites_fractional": [["Ga", 0.0005, 0.4993, 0.5969], ["Ga", 0.1707, 0.8327, 0.5922], ["Ga", 0.0002, 0.0017, 0.591], ["Ga", 0.1735, 0.3348, 0.5923], ["Ga", 0.3361, 0.6662, 0.5959], ["Ga", 0.329, 0.1606, 0.5927], ["Ga", 0.5084, 0.5021, 0.5934], ["Ga", 0.6714, 0.8326, 0.5959], ["Ga", 0.5049, 0.0022, 0.5956], ["Ga", 0.6648, 0.3307, 0.5953], ["Ga", 0.8406, 0.6713, 0.5927], ["Ga", 0.836, 0.1691, 0.5983], ["N", 0.1681, 0.6623, 0.5811], ["N", 0.3388, 0.9979, 0.5803], ["N", 0.1689, 0.1677, 0.5789], ["N", 0.3409, 0.5028, 0.5804], ["N", 0.504, 0.8344, 0.5825], ["N", 0.4987, 0.33, 0.5811], ["N", 0.6731, 0.6705, 0.5804], ["N", 0.8314, 0.0017, 0.5811], ["N", 0.6704, 0.1679, 0.5815], ["N", 0.8333, 0.4984, 0.5817], ["N", 0.0061, 0.8369, 0.5793], ["N", 0.0025, 0.3341, 0.582], ["Ga", 0.1666, 0.6648, 0.5398], ["Ga", 0.3348, 0.9996, 0.5391], ["Ga", 0.1673, 0.1673, 0.5384], ["Ga", 0.3345, 0.501, 0.5394], ["Ga", 0.5005, 0.8336, 0.5404], ["Ga", 0.5003, 0.333, 0.5396], ["Ga", 0.6676, 0.668, 0.5393], ["Ga", 0.8318, 0.0007, 0.5398], ["Ga", 0.6676, 0.1667, 0.5402], ["Ga", 0.8335, 0.4991, 0.54], ["Ga", 0.0008, 0.8337, 0.5385], ["Ga", 0.9992, 0.3331, 0.5403], ["N", 0.0, 0.5, 0.5258], ["N", 0.1667, 0.8333, 0.5258], ["N", 0.0, 0.0, 0.5258], ["N", 0.1667, 0.3333, 0.5258], ["N", 0.3333, 0.6667, 0.5258], ["N", 0.3333, 0.1667, 0.5258], ["N", 0.5, 0.5, 0.5258], ["N", 0.6667, 0.8333, 0.5258], ["N", 0.5, 0.0, 0.5258], ["N", 0.6667, 0.3333, 0.5258], ["N", 0.8333, 0.6667, 0.5258], ["N", 0.8333, 0.1667, 0.5258], ["Ga", 0.0, 0.5, 0.4844], ["Ga", 0.1667, 0.8333, 0.4844], ["Ga", 0.0, 0.0, 0.4844], ["Ga", 0.1667, 0.3333, 0.4844], ["Ga", 0.3333, 0.6667, 0.4844], ["Ga", 0.3333, 0.1667, 0.4844], ["Ga", 0.5, 0.5, 0.4844], ["Ga", 0.6667, 0.8333, 0.4844], ["Ga", 0.5, 0.0, 0.4844], ["Ga", 0.6667, 0.3333, 0.4844], ["Ga", 0.8333, 0.6667, 0.4844], ["Ga", 0.8333, 0.1667, 0.4844], ["N", 0.1667, 0.6667, 0.4708], ["N", 0.3333, 1.0, 0.4708], ["N", 0.1667, 0.1667, 0.4708], ["N", 0.3333, 0.5, 0.4708], ["N", 0.5, 0.8333, 0.4708], ["N", 0.5, 0.3333, 0.4708], ["N", 0.6667, 0.6667, 0.4708], ["N", 0.8333, 1.0, 0.4708], ["N", 0.6667, 0.1667, 0.4708], ["N", 0.8333, 0.5, 0.4708], ["N", 0.0, 0.8333, 0.4708], ["N", 1.0, 0.3333, 0.4708], ["Ga", 0.1667, 0.6667, 0.4293], ["Ga", 0.3333, 1.0, 0.4293], ["Ga", 0.1667, 0.1667, 0.4293], ["Ga", 0.3333, 0.5, 0.4293], ["Ga", 0.5, 0.8333, 0.4293], ["Ga", 0.5, 0.3333, 0.4293], ["Ga", 0.6667, 0.6667, 0.4293], ["Ga", 0.8333, 1.0, 0.4293], ["Ga", 0.6667, 0.1667, 0.4293], ["Ga", 0.8333, 0.5, 0.4293], ["Ga", 0.0, 0.8333, 0.4293], ["Ga", 1.0, 0.3333, 0.4293], ["N", 0.0, 0.5, 0.4158], ["N", 0.1667, 0.8333, 0.4158], ["N", 0.0, 0.0, 0.4158], ["N", 0.1667, 0.3333, 0.4158], ["N", 0.3333, 0.6667, 0.4158], ["N", 0.3333, 0.1667, 0.4158], ["N", 0.5, 0.5, 0.4158], ["N", 0.6667, 0.8333, 0.4158], ["N", 0.5, 0.0, 0.4158], ["N", 0.6667, 0.3333, 0.4158], ["N", 0.8333, 0.6667, 0.4158], ["N", 0.8333, 0.1667, 0.4158], ["Ga", 0.0, 0.5, 0.3743], ["Ga", 0.1667, 0.8333, 0.3743], ["Ga", 0.0, 0.0, 0.3743], ["Ga", 0.1667, 0.3333, 0.3743], ["Ga", 0.3333, 0.6667, 0.3743], ["Ga", 0.3333, 0.1667, 0.3743], ["Ga", 0.5, 0.5, 0.3743], ["Ga", 0.6667, 0.8333, 0.3743], ["Ga", 0.5, 0.0, 0.3743], ["Ga", 0.6667, 0.3333, 0.3743], ["Ga", 0.8333, 0.6667, 0.3743], ["Ga", 0.8333, 0.1667, 0.3743], ["N", 0.1667, 0.6667, 0.3608], ["N", 0.3333, 1.0, 0.3608], ["N", 0.1667, 0.1667, 0.3608], ["N", 0.3333, 0.5, 0.3608], ["N", 0.5, 0.8333, 0.3608], ["N", 0.5, 0.3333, 0.3608], ["N", 0.6667, 0.6667, 0.3608], ["N", 0.8333, 1.0, 0.3608], ["N", 0.6667, 0.1667, 0.3608], ["N", 0.8333, 0.5, 0.3608], ["N", 0.0, 0.8333, 0.3608], ["N", 1.0, 0.3333, 0.3608], ["H", 0.3333, 1.0, 0.3391], ["H", 0.1667, 0.1667, 0.3391], ["H", 0.3333, 0.5, 0.3391], ["H", 0.5, 0.8333, 0.3391], ["H", 0.6667, 0.6667, 0.3391], ["H", 0.6667, 0.1667, 0.3391], ["H", 0.8333, 0.5, 0.3391], ["H", 0.0, 0.8333, 0.3391], ["H", 1.0, 0.3333, 0.3391], ["Ga", 0.9986, 0.5021, 0.9988], ["Ga", 0.1661, 0.8314, 0.9975], ["Ga", 0.9995, 0.9986, 0.0058], ["Ga", 0.1639, 0.3364, 0.0007], ["Ga", 0.3386, 0.667, 0.0003], ["Ga", 0.3313, 0.1664, 0.999], ["Ga", 0.4956, 0.4981, 0.0017], ["Ga", 0.658, 0.8467, 0.9967], ["Ga", 0.4895, 0.9969, 0.0025], ["Ga", 0.6612, 0.3251, 0.9981], ["Ga", 0.8178, 0.6548, 0.9971], ["Ga", 0.8349, 0.1727, 0.0022], ["N", 0.1684, 0.6677, 0.0124], ["N", 0.323, 0.997, 0.0145], ["N", 0.1643, 0.1684, 0.0135], ["N", 0.3301, 0.497, 0.0151], ["N", 0.4972, 0.836, 0.015], ["N", 0.4987, 0.3302, 0.0141], ["N", 0.6629, 0.6757, 0.0112], ["N", 0.8339, 0.0023, 0.0133], ["N", 0.6623, 0.1628, 0.0143], ["N", 0.8284, 0.4963, 0.0125], ["N", 0.9925, 0.8253, 0.0106], ["N", 0.0009, 0.3389, 0.0147], ["Ga", 0.1673, 0.6667, 0.0541], ["Ga", 0.3316, 0.9995, 0.0551], ["Ga", 0.1686, 0.169, 0.0553], ["Ga", 0.333, 0.4999, 0.0555], ["Ga", 0.4999, 0.8335, 0.0554], ["Ga", 0.5003, 0.3324, 0.0548], ["Ga", 0.6665, 0.6688, 0.0537], ["Ga", 0.8315, 0.9998, 0.0553], ["Ga", 0.6655, 0.1669, 0.0552], ["Ga", 0.8323, 0.4987, 0.054], ["Ga", 0.9992, 0.8298, 0.0545], ["Ga", 0.0009, 0.3352, 0.0554], ["N", 0.0, 0.5, 0.0686], ["N", 0.1667, 0.8333, 0.0686], ["N", 0.0, 0.0, 0.0686], ["N", 0.1667, 0.3333, 0.0686], ["N", 0.3333, 0.6667, 0.0686], ["N", 0.3333, 0.1667, 0.0686], ["N", 0.5, 0.5, 0.0686], ["N", 0.6667, 0.8333, 0.0686], ["N", 0.5, 0.0, 0.0686], ["N", 0.6667, 0.3333, 0.0686], ["N", 0.8333, 0.6667, 0.0686], ["N", 0.8333, 0.1667, 0.0686], ["Ga", 0.0, 0.5, 0.11], ["Ga", 0.1667, 0.8333, 0.11], ["Ga", 0.0, 0.0, 0.11], ["Ga", 0.1667, 0.3333, 0.11], ["Ga", 0.3333, 0.6667, 0.11], ["Ga", 0.3333, 0.1667, 0.11], ["Ga", 0.5, 0.5, 0.11], ["Ga", 0.6667, 0.8333, 0.11], ["Ga", 0.5, 0.0, 0.11], ["Ga", 0.6667, 0.3333, 0.11], ["Ga", 0.8333, 0.6667, 0.11], ["Ga", 0.8333, 0.1667, 0.11], ["N", 0.1667, 0.6667, 0.1236], ["N", 0.3333, 1.0, 0.1236], ["N", 0.1667, 0.1667, 0.1236], ["N", 0.3333, 0.5, 0.1236], ["N", 0.5, 0.8333, 0.1236], ["N", 0.5, 0.3333, 0.1236], ["N", 0.6667, 0.6667, 0.1236], ["N", 0.8333, 1.0, 0.1236], ["N", 0.6667, 0.1667, 0.1236], ["N", 0.8333, 0.5, 0.1236], ["N", 0.0, 0.8333, 0.1236], ["N", 1.0, 0.3333, 0.1236], ["Ga", 0.1667, 0.6667, 0.1651], ["Ga", 0.3333, 1.0, 0.1651], ["Ga", 0.1667, 0.1667, 0.1651], ["Ga", 0.3333, 0.5, 0.1651], ["Ga", 0.5, 0.8333, 0.1651], ["Ga", 0.5, 0.3333, 0.1651], ["Ga", 0.6667, 0.6667, 0.1651], ["Ga", 0.8333, 1.0, 0.1651], ["Ga", 0.6667, 0.1667, 0.1651], ["Ga", 0.8333, 0.5, 0.1651], ["Ga", 0.0, 0.8333, 0.1651], ["Ga", 1.0, 0.3333, 0.1651], ["N", 0.0, 0.5, 0.1786], ["N", 0.1667, 0.8333, 0.1786], ["N", 0.0, 0.0, 0.1786], ["N", 0.1667, 0.3333, 0.1786], ["N", 0.3333, 0.6667, 0.1786], ["N", 0.3333, 0.1667, 0.1786], ["N", 0.5, 0.5, 0.1786], ["N", 0.6667, 0.8333, 0.1786], ["N", 0.5, 0.0, 0.1786], ["N", 0.6667, 0.3333, 0.1786], ["N", 0.8333, 0.6667, 0.1786], ["N", 0.8333, 0.1667, 0.1786], ["Ga", 0.0, 0.5, 0.2201], ["Ga", 0.1667, 0.8333, 0.2201], ["Ga", 0.0, 0.0, 0.2201], ["Ga", 0.1667, 0.3333, 0.2201], ["Ga", 0.3333, 0.6667, 0.2201], ["Ga", 0.3333, 0.1667, 0.2201], ["Ga", 0.5, 0.5, 0.2201], ["Ga", 0.6667, 0.8333, 0.2201], ["Ga", 0.5, 0.0, 0.2201], ["Ga", 0.6667, 0.3333, 0.2201], ["Ga", 0.8333, 0.6667, 0.2201], ["Ga", 0.8333, 0.1667, 0.2201], ["N", 0.1667, 0.6667, 0.2336], ["N", 0.3333, 1.0, 0.2336], ["N", 0.1667, 0.1667, 0.2336], ["N", 0.3333, 0.5, 0.2336], ["N", 0.5, 0.8333, 0.2336], ["N", 0.5, 0.3333, 0.2336], ["N", 0.6667, 0.6667, 0.2336], ["N", 0.8333, 1.0, 0.2336], ["N", 0.6667, 0.1667, 0.2336], ["N", 0.8333, 0.5, 0.2336], ["N", 0.0, 0.8333, 0.2336], ["N", 1.0, 0.3333, 0.2336], ["H", 0.3333, 1.0, 0.2553], ["H", 0.1667, 0.1667, 0.2553], ["H", 0.3333, 0.5, 0.2553], ["H", 0.5, 0.8333, 0.2553], ["H", 0.6667, 0.6667, 0.2553], ["H", 0.6667, 0.1667, 0.2553], ["H", 0.8333, 0.5, 0.2553], ["H", 0.0, 0.8333, 0.2553], ["H", 1.0, 0.3333, 0.2553], ["Hf", 0.8781, 0.7787, 0.8796], ["Nb", 0.4604, 0.9627, 0.7185], ["O", 0.6795, 0.9614, 0.9643], ["Nb", 0.0148, 0.6761, 0.6537], ["O", 0.7507, 0.0759, 0.6938], ["O", 0.4673, 0.999, 0.9637], ["N", 0.9863, 0.4959, 0.6385], ["N", 0.6666, 0.4225, 0.9018], ["O", 0.6137, 0.2433, 0.6877], ["O", 0.3242, 0.2195, 0.6776], ["O", 0.223, 0.4161, 0.684], ["O", 0.0077, 0.0244, 0.6291], ["O", 0.6742, 0.7558, 0.7553], ["N", 0.7112, 0.3832, 0.7658], ["O", 0.5137, 0.0562, 0.9129], ["O", 0.6844, 0.8339, 0.6366], ["Hf", 0.0456, 0.2438, 0.8203], ["O", 0.5224, 0.0187, 0.636], ["O", 0.7789, 0.8663, 0.8504], ["O", 0.7587, 0.5928, 0.9598], ["Hf", 0.5634, 0.1654, 0.8357], ["O", 0.1946, 0.5442, 0.922], ["N", 0.6838, 0.1397, 0.8044], ["Nb", 0.3032, 0.5761, 0.838], ["Nb", 0.6155, 0.4354, 0.9414], ["O", 0.3719, 0.0161, 0.8522], ["O", 0.9294, 0.3422, 0.6905], ["O", 0.1651, 0.0764, 0.7251], ["O", 0.1308, 0.4209, 0.8453], ["N", 0.995, 0.3594, 0.7935], ["Nb", 0.5039, 0.6418, 0.7793], ["O", 0.4087, 0.5963, 0.7445], ["Nb", 0.4464, 0.8859, 0.886], ["O", 0.1939, 0.3427, 0.6315], ["O", 0.2168, 0.3162, 0.7951], ["Hf", 0.7052, 0.6646, 0.6618], ["O", 0.9563, 0.6963, 0.9068], ["N", 0.4328, 0.4399, 0.9114], ["O", 0.5135, 0.482, 0.7886], ["N", 0.5246, 0.5899, 0.6854], ["O", 0.5768, 0.9119, 0.7419], ["Hf", 0.5825, 0.7412, 0.7145], ["O", 0.3826, 0.9941, 0.6863], ["O", 0.1688, 0.8246, 0.9578], ["O", 0.8481, 0.2336, 0.9652], ["O", 0.4259, 0.3393, 0.7367], ["Nb", 0.9135, 0.1097, 0.893], ["N", 0.7963, 0.1546, 0.9137], ["Hf", 0.167, 0.4566, 0.7673], ["O", 0.0735, 0.256, 0.9075], ["Nb", 0.92, 0.1692, 0.7141], ["O", 0.6183, 0.8378, 0.8016], ["O", 0.2003, 0.1901, 0.8418], ["O", 0.2663, 0.0891, 0.9025], ["O", 0.6716, 0.6645, 0.8869], ["Nb", 0.5213, 0.28, 0.7617], ["O", 0.8643, 0.6953, 0.6314], ["O", 0.2957, 0.126, 0.962], ["Nb", 0.5353, 0.4819, 0.8795], ["Nb", 0.8056, 0.2851, 0.7798], ["Nb", 0.1052, 0.6976, 0.7274], ["O", 0.1601, 0.3586, 0.9617], ["O", 0.154, 0.8007, 0.6307], ["Nb", 0.821, 0.4589, 0.879], ["O", 0.4087, 0.6676, 0.9653], ["O", 0.8072, 0.1735, 0.7494], ["O", 0.3471, 0.6518, 0.6342], ["N", 0.0583, 0.898, 0.6766], ["N", 0.8359, 0.178, 0.6392], ["N", 0.6338, 0.2872, 0.9574], ["O", 0.5195, 0.8549, 0.6903], ["O", 0.9057, 0.946, 0.9039], ["O", 0.4962, 0.1175, 0.7424], ["O", 0.987, 0.7762, 0.7356], ["Hf", 0.0973, 0.6651, 0.9266], ["O", 0.6358, 0.3093, 0.6344], ["Hf", 0.3342, 0.5055, 0.9403], ["O", 0.0928, 0.6558, 0.6884], ["O", 0.5223, 0.8075, 0.9044], ["Hf", 0.4584, 0.1547, 0.6596], ["Hf", 0.2584, 0.2851, 0.7122], ["O", 0.2683, 0.8297, 0.9074], ["Nb", 0.2395, 0.0653, 0.8644], ["N", 0.0697, 0.5491, 0.7479], ["Hf", 0.7482, 0.9691, 0.7657], ["Hf", 0.9978, 0.3503, 0.9346], ["Nb", 0.1296, 0.0707, 0.6586], ["Hf", 0.325, 0.0055, 0.9361], ["O", 0.9561, 0.46, 0.9047], ["N", 0.0381, 0.1502, 0.6846], ["N", 0.8945, 0.0067, 0.7354], ["Nb", 0.6617, 0.1021, 0.9452], ["O", 0.2972, 0.8282, 0.7353], ["O", 0.0102, 0.5201, 0.9598], ["N", 0.3276, 0.6087, 0.7973], ["O", 0.4797, 0.2961, 0.8533], ["O", 0.7388, 0.3056, 0.8547], ["O", 0.8457, 0.6031, 0.8556], ["Hf", 0.6659, 0.9868, 0.6567], ["Nb", 0.9932, 0.9259, 0.7148], ["O", 0.4555, 0.2137, 0.8007], ["O", 0.113, 0.3069, 0.7365], ["Hf", 0.3827, 0.3392, 0.8196], ["O", 0.4689, 0.4506, 0.9641], ["N", 0.4307, 0.5118, 0.8459], ["Nb", 0.7285, 0.972, 0.831], ["O", 0.5978, 0.0016, 0.8549], ["O", 0.8085, 0.5557, 0.6753], ["O", 0.5372, 0.5218, 0.6323], ["O", 0.2971, 0.1129, 0.6307], ["O", 0.0694, 0.9102, 0.86], ["Hf", 0.3728, 0.5149, 0.6546], ["O", 0.8984, 0.1418, 0.853], ["Hf", 0.0331, 0.3258, 0.6568], ["O", 0.8817, 0.0547, 0.8015], ["O", 0.775, 0.8052, 0.6946], ["O", 0.3411, 0.7371, 0.8582], ["Hf", 0.781, 0.3652, 0.667]]}, "definitions": "The barrier for holes is the channel's valence edge less the insulator's, and that for electrons is the insulator's conduction edge less the channel's. By our own rule, the glass's valence edge passes over one filled level for every 20 anions, which in oxides usually puts it 0.2 to 0.7 eV under the highest, and with nitrogen can put it further. Its conduction edge passes over up to as many empty levels that are spread over fewer than ten atoms.", "run_times": ["r²SCAN and HSE06 on the channel's crystal (4 atoms): 11 s on 16 vCPUs (Intel Xeon).", "melt, quench and vibrations of the glass with PET-MAD, 6 runs (103 atoms): 875 to 1,107 s each on 4 vCPUs (Intel Xeon).", "r²SCAN relaxation of the glass in the DFT code, 6 runs (103 atoms): 410 to 1,751 s each on 16 vCPUs (AMD EPYC, Intel Xeon).", "levels of the glass in the DFT code, once with HSE06 and twice with dielectric-dependent PBE0, 6 runs (103 atoms): 524 to 1,019 s each on 16 vCPUs (Intel Xeon).", "melt and quench of the insulator on the channel with PET-MAD, 10 runs (286 atoms): 669 to 1,629 s each on 16 vCPUs (AMD EPYC, Intel Xeon).", "r²SCAN relaxation of the stack in the DFT code, 10 runs (376 atoms): 386 to 1,459 s each on 16 vCPUs (AMD EPYC, Intel Xeon)."]}